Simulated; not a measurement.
{"title": "Infrared bands before and after a step. First ligand exchange, on Si(111), with one OH on each top Si atom: HfCl₄ binds at O–H and loses Cl as HCl", "sort": "first ligand exchange", "process": "Steps of this sort occur in a precursor's half-cycle of atomic layer deposition. These molecules and this surface are one of many combinations that were calculated for comparison, and need not be a working process.", "equation": "O–H* + HfCl₄ → O–HfCl₃* + HCl", "notation": "A star marks what is bound to the surface.", "surface": "Si(111), with one OH on each top Si atom", "molecules": ["HfCl₄, hafnium tetrachloride", "HCl, hydrogen chloride"], "series": [{"series": "on several surfaces: HfCl₄ binds at X–H and loses Cl as HCl", "what_changes": "the surface", "here": "Si(111), with one OH on each top Si atom"}, {"series": "on Si(111), with one OH on each top Si atom: MCl₄ binds at O–H and loses Cl as HCl", "what_changes": "the central atom M", "here": "Hf"}, {"series": "on Si(111), with one OH on each top Si atom: HfL₄ binds at O–H and loses L as HL", "what_changes": "the ligand L", "here": "Cl"}], "method": {"structures": "The slab was cut from the bulk crystal, with 3 bilayers and an H-capped back. The lowest bilayer and its H are held. The best arrangements from annealing with the learned potential PET-MAD-S were at most 0.01 eV lower in DFT. The cell has r²SCAN+rVV10's own lattice constants. The full, ordered layer is an idealised ending. A learned potential (or in a few steps a rule) proposed the step's product, and r²SCAN+rVV10 in our DFT code relaxed it and the surface before the step. Lower forms may exist. The periodic cell is 11.53 by 11.53 Å at 120°, with about 10 Å of vacuum along z. For this record each method relaxed all but the 27 held atoms again, in that same cell, by our quasi-Newton optimiser on VASP's forces, to 0.015 eV/Å unless a doubt says otherwise.", "dft": "Plane-wave PAW DFT in VASP 6.6.1, with a cutoff of 520 eV, a 2×2 mesh of k-points shifted from Γ by 0.5 and 0.5 of a step, Gaussian smearing of 0.01 eV, a dipole correction, and no spin unless a note says so. A value is r²SCAN+rVV10's unless it names another method.", "vibrations": "Each method's force constants are from central differences of its forces, at ±0.03 Å, or ±0.015 Å for an H on C, N, O, F or another H. Only the atoms whose positions are listed move: the added and the reacting groups, some other groups whose bond to H the step stretches, shortens or turns, and some of the atoms that hold them. The others are held in place, and atoms that a translation of the slab relates share their constants.", "bands": "A band gathers nearby modes with one assignment, and gives their summed intensity and their mean wavenumber, weighted by the intensities of r²SCAN+rVV10's modes. Another method's modes, and those with every moving H replaced by D, are matched by overlap, and left out where that is poor. Modes under 300 cm⁻¹ aren't given, nor the slab's own, nor most that are dark because like groups move out of phase. A band's coupling is the kinetic energy that the held neighbours would have as free masses, as a share of its own. It's stated from 4%, where the band is less sure, and the band is left out from 8%, or from 30% for a ligand's own motion. Some that are given still lie among the slab's own phonons, and would mix with them.", "assignments": "Our code makes the assignments, by each bond's share of the potential energy and the bends' kinetic energies. Shares are rough for bends, and for bonds in a ring or a bridge, so a name with a share under half is unsure too. “On” lists a group's bonded neighbours, and a dash says nothing of a bond's order. Symmetric and antisymmetric compare a bridge's bonds to like atoms, and otherwise the like bonds of the atom that is named first. A group is called hydrogen-bonded if its H points towards a C, N, O or F within 2.2 Å, and weakly so within 2.6 Å. Those limits are 2.3 and 2.9 Å for a heavier chalcogen or halogen, and 1.8 and 2.05 Å for a hydride. A force constant is the Cartesian one between the bond's two atoms, along the bond, and not a valence one.", "intensities": "An intensity is the usual double-harmonic one, per mole of cells, for only the named directions of the field. The normal one is from the slope of the whole cell's dipole, so it includes the slab's screening, and is that for a field in the vacuum. That slope is found from the forces in fields of ±0.1 V/Å. The in-plane one sums both directions, from PBEsol's Born charges by perturbation theory, with no dipole correction. These are rough on so few k-points, and what their sum misses zero by is taken off the slab's own heavy atoms. ", "anharmonicity": "“With anharmonicity” is an estimate for stretches of H, which takes each bond as a Morse oscillator whose exponent is from DFT's forces at ±0.06 Å, with one exponent for all of a carbon's H. It's rough for hydrogen-bonded groups."}, "known_errors": ["Against 31 measured bands of groups on semiconductors, r²SCAN+rVV10's wavenumbers (with anharmonicity for stretches of H, and otherwise harmonic) are a median 0.6% off, or 12 cm⁻¹, with 12 too high. 30 are within 6%, and the worst is 7% off. Of 23 differences of 20 cm⁻¹ or more between like bands, 23 have the right sign, and their median error is 30%. That passed our marks, which were a median of 2.5%, nine in ten within 6%, four signs in five, and differences to 50%.", "Intensities weren't checked on surfaces. In 21 measured bands of 8 small gases, r²SCAN+rVV10's are a median 18% off, and lie between 0.7 and 1.6 times the measured ones, which are themselves unsure by 10 to 20%.", "The former's intensities of over 10 km/mol changed by a median of under 1% (at most 87%).", "The former's intensities of over 10 km/mol changed by a median 3% (at most 25%).", "Wavenumbers are unscaled, and are for this one structure at rest, with its periodic images moving in phase. Overtones, Fermi resonances, line widths, temperature, other conformers and sites, and coupling to groups that are held are all left out."], "before_the_step": {"moving_atoms": "Si₈H₈O₈", "modes_given": "29 of 72", "bands": [{"assignment": "O–H stretch of OH on Si", "at": "O64 O66 O68 O70 O72 O74 O76 O78", "modes": 8, "harmonic_per_cm": {"r²SCAN+rVV10": 3768, "rev-vdW-DF2": 3632, "PBEsol": 3664}, "with_anharmonicity_per_cm": 3579, "harmonic_with_D_per_cm": 2743, "bond_Å": {"r²SCAN+rVV10": 0.964, "rev-vdW-DF2": 0.976, "PBEsol": 0.975}, "force_constant_eV_per_Å2": 48.8}, {"assignment": "bend of OH on Si", "at": "O64 O66 O68 O70 O72 O74 O76 O78", "mixed_with": "motion of the slab's own bonds (9%); Si–O stretch of OH on Si (8%)", "modes": 8, "harmonic_per_cm": {"r²SCAN+rVV10": 938, "rev-vdW-DF2": 924, "PBEsol": 916}, "range_per_cm": [907, 938], "harmonic_with_D_per_cm": 693}, {"assignment": "Si–O stretch of OH on Si", "at": "O64 O66 O68 O70 O72 O74 O76 O78", "modes": 1, "harmonic_per_cm": {"r²SCAN+rVV10": 853, "rev-vdW-DF2": 816, "PBEsol": 832}, "harmonic_with_D_per_cm": 851, "bond_Å": {"r²SCAN+rVV10": 1.672, "rev-vdW-DF2": 1.688, "PBEsol": 1.68}, "force_constant_eV_per_Å2": 22.7}, {"assignment": "Si–O stretch of OH on Si", "at": "O64 O66 O68 O70 O72 O74 O76 O78", "mixed_with": "motion of the slab's own bonds (8%)", "modes": 7, "harmonic_per_cm": {"r²SCAN+rVV10": 802, "rev-vdW-DF2": 768, "PBEsol": 783}, "range_per_cm": [792, 809], "harmonic_with_D_per_cm": 808, "normal_intensity_km_per_mol": {"r²SCAN+rVV10": 0.7, "rev-vdW-DF2": 0.4, "PBEsol": 0.5}, "in_plane_intensity_km_per_mol": {"PBEsol": 0.6}, "bond_Å": {"r²SCAN+rVV10": 1.672, "rev-vdW-DF2": 1.688, "PBEsol": 1.68}, "force_constant_eV_per_Å2": 22.7}, {"assignment": "torsion of OH on Si", "at": "O64 O66 O68 O70 O72 O74 O76 O78", "mixed_with": "motion of the slab's own bonds (14%)", "coupling_percent": 5, "modes": 5, "harmonic_per_cm": {"r²SCAN+rVV10": 316, "rev-vdW-DF2": 324, "PBEsol": 315}, "range_per_cm": [313, 336], "harmonic_with_D_per_cm": 252, "normal_intensity_km_per_mol": {"r²SCAN+rVV10": 0.1, "rev-vdW-DF2": 0.0, "PBEsol": 0.0}, "lower_modes": "Nearly all of the intensity with this assignment is in modes under 300 cm⁻¹, which aren't given, if all three directions of the field are summed."}], "agreement": "rev-vdW-DF2's wavenumbers lie a mean 2.2% below r²SCAN+rVV10's, and it agrees on the order of 3 of 3 pairs of bands 20 to 200 cm⁻¹ apart. PBEsol's wavenumbers lie a mean 2.1% below r²SCAN+rVV10's, and it agrees on the order of 3 of 3 pairs of bands 20 to 200 cm⁻¹ apart.", "positions_Å": "Si46 3.84 4.40 13.29; Si47 1.92 7.73 13.29; Si48 0.00 11.06 13.29; Si49 1.92 14.39 13.29; Si50 -5.76 7.73 13.29; Si51 3.84 11.06 13.29; Si52 0.00 4.40 13.29; Si53 -1.92 7.73 13.29; O64 3.84 4.29 14.96; H65 3.85 5.13 15.43; O66 1.92 7.61 14.96; H67 1.92 8.46 15.43; O68 0.01 10.95 14.96; H69 0.02 11.79 15.42; O70 1.92 14.27 14.96; H71 1.93 15.11 15.43; O72 -5.76 7.62 14.96; H73 -5.75 8.46 15.42; O74 3.84 10.95 14.96; H75 3.85 11.79 15.42; O76 0.00 4.29 14.96; H77 0.01 5.13 15.42; O78 -1.92 7.62 14.96; H79 -1.93 8.46 15.42"}, "after_the_step": {"moving_atoms": "HfSi₈H₇O₈Cl₃", "modes_given": "27 of 81", "bands": [{"assignment": "O–H stretch of OH on Si", "at": "O64 O72 O78", "modes": 3, "harmonic_per_cm": {"r²SCAN+rVV10": 3772, "rev-vdW-DF2": 3638, "PBEsol": 3666}, "range_per_cm": [3765, 3777], "with_anharmonicity_per_cm": 3583, "harmonic_with_D_per_cm": 2747, "bond_Å": {"r²SCAN+rVV10": 0.964, "rev-vdW-DF2": 0.975, "PBEsol": 0.975}, "force_constant_eV_per_Å2": 48.9}, {"assignment": "O–H stretch of OH on Hf and Si", "at": "O68 O74", "modes": 2, "harmonic_per_cm": {"r²SCAN+rVV10": 3677, "rev-vdW-DF2": 3549, "PBEsol": 3550}, "range_per_cm": [3665, 3692], "with_anharmonicity_per_cm": 3485, "harmonic_with_D_per_cm": 2676, "bond_Å": {"r²SCAN+rVV10": 0.97, "rev-vdW-DF2": 0.981, "PBEsol": 0.981}, "force_constant_eV_per_Å2": 46.1}, {"assignment": "O–H stretch of weakly hydrogen-bonded OH on Si", "at": "O76", "modes": 1, "harmonic_per_cm": {"r²SCAN+rVV10": 3603, "rev-vdW-DF2": 3456, "PBEsol": 3396}, "with_anharmonicity_per_cm": 3385, "harmonic_with_D_per_cm": 2625, "bond_Å": {"r²SCAN+rVV10": 0.972, "rev-vdW-DF2": 0.983, "PBEsol": 0.988}, "force_constant_eV_per_Å2": 44.9, "hydrogen_bond": "2.36 Å from H to Cl"}, {"assignment": "O–H stretch of hydrogen-bonded OH on Si", "at": "O66", "modes": 1, "harmonic_per_cm": {"r²SCAN+rVV10": 3552, "rev-vdW-DF2": 3401, "PBEsol": 3348}, "with_anharmonicity_per_cm": 3325, "harmonic_with_D_per_cm": 2589, "bond_Å": {"r²SCAN+rVV10": 0.974, "rev-vdW-DF2": 0.986, "PBEsol": 0.99}, "force_constant_eV_per_Å2": 43.8, "hydrogen_bond": "2.30 Å from H to Cl"}, {"assignment": "bend of OH on Hf and Si", "at": "O68 O74", "modes": 2, "harmonic_per_cm": {"r²SCAN+rVV10": 1045, "rev-vdW-DF2": 1013, "PBEsol": 988}, "range_per_cm": [1035, 1057], "by_field_per_cm": {"normal": 1057, "in_plane": 1041}, "harmonic_with_D_per_cm": 782}, {"assignment": "Si–O stretch of O on Hf and Si", "at": "O70", "share_percent": 42, "mixed_with": "bend of OH on Si (19%)", "modes": 1, "harmonic_per_cm": {"r²SCAN+rVV10": 940, "PBEsol": 913}, "bond_Å": {"r²SCAN+rVV10": 1.646, "rev-vdW-DF2": 1.661, "PBEsol": 1.658}, "force_constant_eV_per_Å2": 23.1}, {"assignment": "bend of OH on Si", "at": "O64 O66 O72 O76 O78", "share_percent": 47, "mixed_with": "Si–O stretch of OH on Si (30%); motion of the slab's own bonds (18%)", "modes": 5, "harmonic_per_cm": {"r²SCAN+rVV10": 908, "rev-vdW-DF2": 886, "PBEsol": 887}, "range_per_cm": [888, 937], "by_field_per_cm": {"normal": 932, "in_plane": 905}}, {"assignment": "Si–O stretch of OH on Si", "at": "O64 O66 O72 O76 O78", "share_percent": 68, "mixed_with": "bend of OH on Si (16%); motion of the slab's own bonds (14%)", "modes": 5, "harmonic_per_cm": {"r²SCAN+rVV10": 817, "rev-vdW-DF2": 788, "PBEsol": 800}, "range_per_cm": [799, 839], "by_field_per_cm": {"normal": 832, "in_plane": 805}, "harmonic_with_D_per_cm": 841, "bond_Å": {"r²SCAN+rVV10": 1.658, "rev-vdW-DF2": 1.675, "PBEsol": 1.667}, "force_constant_eV_per_Å2": 24.2}, {"assignment": "Si–O stretch of OH on Hf and Si", "at": "O68 O74", "modes": 2, "harmonic_per_cm": {"r²SCAN+rVV10": 716, "rev-vdW-DF2": 682, "PBEsol": 693}, "range_per_cm": [707, 733], "by_field_per_cm": {"normal": 730, "in_plane": 714}, "harmonic_with_D_per_cm": 696, "bond_Å": {"r²SCAN+rVV10": 1.725, "rev-vdW-DF2": 1.742, "PBEsol": 1.735}, "force_constant_eV_per_Å2": 15.8}, {"assignment": "torsion of OH on Si", "at": "O66 O76", "modes": 2, "harmonic_per_cm": {"r²SCAN+rVV10": 497, "rev-vdW-DF2": 498, "PBEsol": 535}, "range_per_cm": [489, 522], "harmonic_with_D_per_cm": 353, "normal_intensity_km_per_mol": {"r²SCAN+rVV10": 0.3, "rev-vdW-DF2": 0.1, "PBEsol": 0.0}}, {"assignment": "Hf–O stretch of O on Hf and Si", "at": "O70", "share_percent": 38, "mixed_with": "motion of the slab's own bonds (31%)", "modes": 1, "harmonic_per_cm": {"r²SCAN+rVV10": 466, "rev-vdW-DF2": 452, "PBEsol": 462}, "harmonic_with_D_per_cm": 467, "bond_Å": {"r²SCAN+rVV10": 1.957, "rev-vdW-DF2": 1.965, "PBEsol": 1.951}, "force_constant_eV_per_Å2": 15.2}, {"assignment": "Hf–Cl stretch of Cl on Hf", "at": "Cl83 Cl85", "share_percent": 59, "mixed_with": "motion of the slab's own bonds (27%)", "coupling_percent": 18, "modes": 2, "harmonic_per_cm": {"r²SCAN+rVV10": 358, "rev-vdW-DF2": 346, "PBEsol": 349}, "range_per_cm": [341, 373], "by_field_per_cm": {"normal": 368, "in_plane": 357}, "harmonic_with_D_per_cm": 353, "bond_Å": {"r²SCAN+rVV10": 2.361, "rev-vdW-DF2": 2.369, "PBEsol": 2.358}, "force_constant_eV_per_Å2": 11.4}], "strongest_left_out_for_their_coupling": ["symmetric Hf–O stretch of OH on Hf and Si", "bend of OH on Hf and Si"], "agreement": "rev-vdW-DF2's wavenumbers lie a mean 3.2% below r²SCAN+rVV10's, and it agrees on the order of 12 of 12 pairs of bands 20 to 200 cm⁻¹ apart. PBEsol's wavenumbers lie a mean 2.5% below r²SCAN+rVV10's, and it agrees on the order of 15 of 15 pairs of bands 20 to 200 cm⁻¹ apart.", "positions_Å": "Si46 3.81 4.43 13.33; Si47 1.93 7.75 13.34; Si48 -5.70 1.16 13.18; Si49 -3.84 4.34 13.27; Si50 -5.76 7.81 13.34; Si51 -1.96 1.15 13.15; Si52 0.00 4.45 13.34; Si53 -1.93 7.77 13.33; O64 3.70 4.20 14.97; H65 3.50 4.97 15.52; O66 1.94 7.59 14.98; H67 2.00 8.37 15.56; O68 -5.39 1.37 14.87; H69 -5.91 0.81 15.47; O70 -3.80 3.83 14.83; O72 -5.87 7.97 14.99; H73 -5.05 7.92 15.50; O74 -2.26 1.30 14.84; H75 -1.84 0.63 15.40; O76 0.10 4.52 14.99; H77 -0.56 4.07 15.55; O78 -2.03 7.81 14.99; H79 -1.40 7.26 15.47; Hf82 -3.78 2.42 16.18; Cl83 -5.47 3.19 17.59; Cl85 -1.84 3.20 17.32; Cl86 -3.77 0.10 17.09"}, "difference_spectrum": {"about": "r²SCAN+rVV10's harmonic spectrum of the moving groups alone, after the step less before, for a field along the normal, with Gaussian lines 20 cm⁻¹ wide at half height. These are its largest peaks above 1120 cm⁻¹ that come from the bands given, each as the km/mol of one line of the same height. A band that only shifts makes a loss beside a gain, though one of the two can be too low or too weak to be listed. Gases aren't included. Nor are any groups that were held, whose intensities can change by as much or more, as an adsorbate screens or turns them.", "peaks": [{"per_cm": 3787, "mostly": "O–H stretch of OH on Si"}, {"per_cm": 3766, "mostly": "O–H stretch of OH on Si"}, {"per_cm": 3691, "mostly": "O–H stretch of OH on Hf and Si"}, {"per_cm": 3665, "mostly": "O–H stretch of OH on Hf and Si"}, {"per_cm": 3603, "mostly": "O–H stretch of weakly hydrogen-bonded OH on Si"}, {"per_cm": 3552, "mostly": "O–H stretch of hydrogen-bonded OH on Si"}], "held_groups": "By PBEsol's forces in fields of ±0.1 V/Å, and with each bond as a local mode, the held bonds' stretches' summed normal intensity goes from 13 to 9 km/mol for 1 O–H."}, "run_times": ["r²SCAN+rVV10 relaxation in VASP, after a rough warm-up in PBEsol, 2 runs (81 to 84 atoms): 284 to 2,707 s each on 32 vCPUs (AMD EPYC, Intel Xeon).", "r²SCAN+rVV10 force constants and dipole derivatives by finite differences in VASP, after a rough warm-up in PBEsol, 17 runs (81 to 84 atoms): 922 to 7,088 s each on 32 vCPUs (AMD EPYC, Intel Xeon).", "r²SCAN+rVV10 forces in two fields along the normal in VASP, after a rough warm-up in PBEsol, 2 runs (81 to 84 atoms): 533 to 669 s each on 32 vCPUs (AMD EPYC, Intel Xeon).", "rev-vdW-DF2 relaxation in VASP, after a rough warm-up in PBEsol, 2 runs (81 to 84 atoms): 534 to 1,570 s each on 16 vCPUs (AMD EPYC).", "rev-vdW-DF2 force constants and dipole derivatives by finite differences in VASP, after a rough warm-up in PBEsol, 15 runs (81 to 84 atoms): 832 to 20,131 s each on 16 vCPUs (AMD EPYC, Intel Xeon).", "rev-vdW-DF2 forces in two fields along the normal in VASP, after a rough warm-up in PBEsol, 2 runs (81 to 84 atoms): 661 to 746 s each on 16 vCPUs (AMD EPYC, Intel Xeon).", "PBEsol relaxation in VASP, after a rough warm-up in PBEsol, 2 runs (81 to 84 atoms): 336 to 1,050 s each on 16 vCPUs (AMD EPYC).", "PBEsol force constants and dipole derivatives by finite differences in VASP, after a rough warm-up in PBEsol, 15 runs (81 to 84 atoms): 568 to 6,011 s each on 16 vCPUs (AMD EPYC, Intel Xeon).", "PBEsol Born charges by perturbation theory in VASP, after a rough warm-up in PBEsol, 2 runs (81 to 84 atoms): 1,607 to 2,029 s each on 16 vCPUs (AMD EPYC, Intel Xeon).", "PBEsol forces in two fields along the normal in VASP, after a rough warm-up in PBEsol, 2 runs (81 to 84 atoms): 378 to 435 s each on 16 vCPUs (AMD EPYC)."]}